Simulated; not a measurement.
{"reaction": "[Co(H₂O)₆]²⁺ + C₂H₈N₂ ⇌ [Co(C₂H₈N₂)(H₂O)₄]²⁺ + 2 H₂O", "what": "Binding of C₂H₈N₂, to give Co(II) with 1 × ethylenediamine, at a net charge of +2", "ligand": {"name": "ethylenediamine", "as_a_neutral_molecule": "C₂H₈N₂", "SMILES_without_its_movable_protons,_and_with_its_donors_numbered": "[NH2:1]CC[NH2:2]"}, "about": "An equilibrium in water at 25 °C and infinite dilution, of the sort that decides what wet etches, cleans and polishes dissolve and keep in solution. A complex here has one central atom, and is given in its lowest form found, with whatever number of bound waters that has. Ions and ligands are crossed to fill series, so many of these species would really precipitate, polymerise or react further, or form too slowly to be seen, and none of that is considered.", "series": ["Binding of C₂H₈N₂, to give M(II) with 1 × ethylenediamine, at a net charge of +2", "Binding of L, with a charge of 0, to give Co(II) with 1 × L, at a net charge of +2", "Binding of C₂H₈N₂, to give Co(II) with n × ethylenediamine, at a net charge of +2"], "method": {"solvent": "There are two models of the water, both inside a continuum. The fuller one gives each solute 12 explicit outer waters, beyond any that are bound to its centre. The other has no outer waters. The continuum has no hydrogen bonds, and hydrates small or highly charged ions too weakly, so without outer waters a reaction that neutralises charge is often too favourable by many powers of ten.", "structures": "The learned potential OrbMol-v2, with a cheap continuum and corrections from DFT, searched the number of bound waters, the donors, the protons' places, the shape and the conformation. The lowest forms were then relaxed in B3LYP-D4 by PySCF, in C-PCM water with SMD's radii, with def2-SVP on H to F, def2-TZVP on heavier atoms (less the main groups' f functions), and diffuse functions on N, chalcogens and halogens. They were ranked by their free energy in ωB97M-V, the main method, less 8 kJ/mol for each bound water, which is our estimate of its gain from outer waters. The lowest was given outer waters, as were any close second and any likely form with one or two more bound waters, which may last only among outer ones. The lowest of those was then taken, by that method and the potential's vibrations, or by DFT's own where those were in doubt. It's used in every method. The model with no outer waters uses the form from which that cluster was begun, which needn't be its own lowest. Except under its clusters, a species is described below as it is with no outer waters.", "outer_waters": "The learned potential searched about 250 arrangements of the outer waters on that form, and B3LYP-D4 relaxed the whole of the likeliest cluster in which the solute keeps its protons and ligands. Its vibrations are from one-sided differences of DFT's forces, less the potential's estimate of their anharmonic error. A solute X has the chemical potential of X(H₂O)₁₂, less that of (H₂O)₁₂ at a twelfth of the liquid's concentration. One minimum so stands for the liquid's many arrangements. Bound waters may come off as it relaxes, which leaves more than 12 outer ones, and those further ones are subtracted at water's own chemical potential. The solute's conformation isn't searched again among the waters, so it may keep an inner hydrogen bond that they would really open. A free ligand, or an ion with only water's ligands, usually has the mean of two or three independent searches. Any CCSD(T) value with outer waters is ωB97M-V's, plus what CCSD(T) changes in the reaction without them, in which each proton is for this counted as H₃O⁺ less H₂O. There is none if a species has another form among the waters.", "free_energies": "All methods share the terms for nuclear motion: a rigid rotor with B3LYP-D4's unscaled harmonic vibrations, from differences of its forces, with Grimme's free-rotor entropy for modes under about 100 cm⁻¹. Small imaginary wavenumbers, which waters' nearly free turns often give, count as real. The terms include the spin's multiplicity and the symmetry number, which for a complex and its clusters is that of its donors on the nearest ideal polyhedron, halved if it's chiral and its ligand isn't. A linear complex has the whole molecule's, if that is larger. Other forms, conformers and orbital degeneracy aren't counted. Solutes are at 1 mol/L, and water is the pure liquid.", "energies": "Final energies are single points by PySCF, in the def2-TZVPD basis with density fitting, in SMD's continuum of water at 25 °C, with SMD18's radii for Br and I and at least 2 Å for each metal. Elements past Kr have def2's scalar-relativistic core potentials, and there is no other relativity, no spin–orbit coupling and no counterpoise correction. The second continuum is C-PCM, with 1.2 times the van der Waals radii (1.32 Å for H, and at least 2.4 Å for metals) and no surface tensions. The values in a vacuum are on the same structures. There most ions with two or more negative charges don't bind their last electrons, which only the basis holds in. Open shells are unrestricted. Several fillings of the centre's open shell were tried where its levels lie close.", "water": "With outer waters, a water molecule's chemical potential is the step from (H₂O)₁₂ to (H₂O)₁₃, by the means of about 16 searches of each. Without them, it's that of one molecule in the continuum, at 55.34 mol/L.", "properties": "Charges, spins and Wiberg's bond orders are of ωB97M-V's orbitals in SMD, in intrinsic atomic orbitals that are built on the free atoms' Hartree–Fock orbitals. The frontier levels are that calculation's too, where the lowest empty one is often a diffuse state, and the dipole is about the centre of mass.", "tests": "Of 464 species that were searched again with twice the starts, 13 came out over 14 kJ/mol lower with outer waters, which is 2.5 powers of ten in a constant, and 13 as much higher. The largest fall was 25 kJ/mol. Of 925 searches of outer waters on ions that had several, 1 ended over 25 kJ/mol above their middle one, or the lower of two. Such a stray is left out, but wouldn't be noticed in a complex with a ligand, which nearly always has only one. In 189 reactions with no outer waters, ωB97M-V/def2-QZVPPD was 2.9 kJ/mol from the main method on average (4.2% of their free energies' mean size). In 189 reactions with no outer waters, ωB97M-V by Psi4 was 0.9 kJ/mol from the main method on average (1.3% of their free energies' mean size).", "runs": "The runs below include those on rival forms, whose warnings needn't apply to the forms that are used."}, "doubts": ["Some of these results are doubtful; see the notes after them."], "results": [{"model": "with 12 outer waters", "equation": "[Co(H₂O)₆]²⁺ + C₂H₈N₂ ⇌ [Co(C₂H₈N₂)(H₂O)₄]²⁺ + 2 H₂O", "known_error": "Against 553 binding constants that were measured, or follow from measured constants, ωB97M-V's values with 12 outer waters were 2.5 powers of ten off on average (50% of their mean size), with a mean error of +1.8. The other methods' average misses were: PBE0-D3(BJ) 3.3, r²SCAN-D4 2.9, CCSD(T) 2.5 (on 131). Between like-charged cases that differ only in the ion or the ligand, the 2741 changes were off by 67% of their measured mean size, and 92% of the 1754 of a power of ten or more had the right sign. Within one oxidation state, the 2708 changes were off by 67% of their measured mean size, and 92% of the 1736 of a power of ten or more had the right sign. The check of ωB97M-V, whose marks were 2 powers of ten, 50% and 85%, was missed. For the 172 with a ligand that we class, like this one, as binding by two donors, the mean error was +2.3, with a standard deviation of 1.8. For the 78 with this case's charges, the mean error was +2.4, with a standard deviation of 1.8. For the 52 with this ion, the mean error was +2.8, with a standard deviation of 2.4. For the 21 with this ligand, the mean error was +2.8, with a standard deviation of 1.6.", "scatter": "Independent searches of one solute's outer waters scatter by about 6 kJ/mol, which here is a standard deviation of about 1.3 in the value.", "log₁₀ K of binding": {"ωB97M-V": 9.9, "PBE0-D3(BJ)": 11.7, "r²SCAN-D4": 10.0}, "agreement": "The 3 methods agree in sign, and span 1.8, or 18% of ωB97M-V's value. They share the structures and the model of the water, whose errors aren't in that spread."}, {"model": "with no outer waters", "equation": "[Co(H₂O)₆]²⁺ + C₂H₈N₂ ⇌ [Co(C₂H₈N₂)(H₂O)₄]²⁺ + 2 H₂O", "known_error": "Against 553 binding constants that were measured, or follow from measured constants, ωB97M-V's values with no outer waters were 9.3 powers of ten off on average (185% of their mean size), with a mean error of +9.3. The other methods' average misses were: PBE0-D3(BJ) 10.0, r²SCAN-D4 10.1, LC-ωPBE-D3(BJ) 10.4, CCSD(T) 9.1 (on 188). Between like-charged cases that differ only in the ion or the ligand, the 2741 changes were off by 121% of their measured mean size, and 93% of the 1754 of a power of ten or more had the right sign. Within one oxidation state, the 2708 changes were off by 120% of their measured mean size, and 93% of the 1736 of a power of ten or more had the right sign. The check of ωB97M-V, whose marks were 2 powers of ten, 50% and 85%, was missed. For the 172 with a ligand that we class, like this one, as binding by two donors, the mean error was +9.8, with a standard deviation of 4.6. For the 78 with this case's charges, the mean error was +4.3, with a standard deviation of 3.5. For the 52 with this ion, the mean error was +7.8, with a standard deviation of 5.1. For the 21 with this ligand, the mean error was +5.5, with a standard deviation of 1.2.", "log₁₀ K of binding": {"ωB97M-V": 11.9, "PBE0-D3(BJ)": 13.0, "r²SCAN-D4": 12.1, "LC-ωPBE-D3(BJ)": 14.5}, "agreement": "The 4 methods agree in sign, and span 2.6, or 22% of ωB97M-V's value. They share the structures and the model of the water, whose errors aren't in that spread.", "in_another_continuum": {"ωB97M-V in C-PCM": 14.4}}], "free_energy's_parts_kJ_per_mol": {"ωB97M-V energy in a vacuum": -118.2, "ωB97M-V SMD solvation": 57.1, "B3LYP-D4 nuclear motion, with spin and symmetry": -6.7, "total with no outer waters": -67.8, "ωB97M-V change to the model with outer waters": 11.1, "total with 12 outer waters": -56.7}, "species": [{"species": "[Co(H₂O)₆]²⁺", "spin": "quartet", "spins_tried": ["quartet"], "ωB97M-V_⟨S²⟩": 3.754, "coordination_number": 6, "shape": "octahedral", "bonds_to_the_centre": [{"donor": "H₂O", "B3LYP-D4_lengths_Å": [2.112, 2.113, 2.113, 2.126, 2.126, 2.126], "ωB97M-V_bond_orders": [0.16, 0.16, 0.16, 0.16, 0.16, 0.16]}], "ωB97M-V_charges_e": {"Co": 1.44, "H₂O, on average": 0.09}, "ωB97M-V_spin_on_the_centre": 2.8, "most_positive_proton": {"on": "O", "ωB97M-V_charge_e": 0.436, "B3LYP-D4_bond_length_Å": 0.971}, "ωB97M-V_levels_eV": {"highest filled": -10.672, "lowest empty": 0.311}, "ωB97M-V_dipole_D": 8.37, "ωB97M-V_SMD_solvation_energy_kJ_per_mol": -928.8, "B3LYP-D4_zero_point_energy_kJ_per_mol": 384.8, "B3LYP-D4_symmetric_stretch_of_the_bonds_to_the_centre_cm⁻¹": 346, "symmetry_number": 24, "searched": {"relaxations by the learned potential": 396, "constitutions ranked by DFT": 13, "forms that DFT began to relax": 12}, "other_forms": [{"form": "[Co(H₂O)₅]²⁺", "spin": "quartet", "shape": "trigonal bipyramidal", "donors": {"H₂O": 5}, "free_energy_above_it_with_no_outer_waters_kJ_per_mol": {"ωB97M-V": 27.5, "PBE0-D3(BJ)": 23.6, "r²SCAN-D4": 29.8, "LC-ωPBE-D3(BJ)": 21.7}}], "its_clusters_with_outer_waters": [{"hydrogen_bonds_given_to_the_outer_waters": 12, "hydrogen_bonds_taken_from_them": 6, "ωB97M-V_charge_on_them_e": 0.52, "B3LYP-D4_bonds_to_the_centre_Å": {"H₂O": [2.138, 2.142, 2.143, 2.153, 2.156, 2.156]}, "ωB97M-V_chemical_potential_less_that_with_no_outer_waters_kJ_per_mol": -12.3}, {"hydrogen_bonds_given_to_the_outer_waters": 12, "hydrogen_bonds_taken_from_them": 3, "ωB97M-V_charge_on_them_e": 0.63, "B3LYP-D4_bonds_to_the_centre_Å": {"H₂O": [2.072, 2.134, 2.137, 2.148, 2.15, 2.172]}, "ωB97M-V_chemical_potential_less_that_with_no_outer_waters_kJ_per_mol": -23.4}, {"hydrogen_bonds_given_to_the_outer_waters": 12, "hydrogen_bonds_taken_from_them": 4, "ωB97M-V_charge_on_them_e": 0.59, "B3LYP-D4_bonds_to_the_centre_Å": {"H₂O": [2.073, 2.13, 2.151, 2.156, 2.162, 2.167]}, "ωB97M-V_chemical_potential_less_that_with_no_outer_waters_kJ_per_mol": -14.9}]}, {"species": "C₂H₈N₂", "spin": "singlet", "most_positive_proton": {"on": "N", "ωB97M-V_charge_e": 0.289, "B3LYP-D4_bond_length_Å": 1.022}, "ωB97M-V_most_negative_donor's_charge_e": -0.72, "ωB97M-V_levels_eV": {"highest filled": -8.885, "lowest empty": 1.43}, "ωB97M-V_dipole_D": 0.48, "ωB97M-V_SMD_solvation_energy_kJ_per_mol": -39.3, "B3LYP-D4_zero_point_energy_kJ_per_mol": 288.7, "symmetry_number": 2, "searched": {"relaxations by the learned potential": 132, "constitutions ranked by DFT": 1, "forms that DFT began to relax": 5}, "its_clusters_with_outer_waters": [{"hydrogen_bonds_given_to_the_outer_waters": 0, "hydrogen_bonds_taken_from_them": 2, "ωB97M-V_charge_on_them_e": -0.24, "ωB97M-V_chemical_potential_less_that_with_no_outer_waters_kJ_per_mol": 13.5}, {"hydrogen_bonds_given_to_the_outer_waters": 1, "hydrogen_bonds_taken_from_them": 2, "ωB97M-V_charge_on_them_e": -0.2, "ωB97M-V_chemical_potential_less_that_with_no_outer_waters_kJ_per_mol": 15.6}, {"hydrogen_bonds_given_to_the_outer_waters": 1, "hydrogen_bonds_taken_from_them": 2, "ωB97M-V_charge_on_them_e": -0.24, "ωB97M-V_chemical_potential_less_that_with_no_outer_waters_kJ_per_mol": 13.2}]}, {"species": "[Co(C₂H₈N₂)(H₂O)₄]²⁺", "spin": "quartet", "spins_tried": ["quartet"], "ωB97M-V_⟨S²⟩": 3.755, "coordination_number": 6, "shape": "octahedral", "opposite_each_other": ["H₂O and H₂O", "H₂O and amine N of C₂H₈N₂", "H₂O and amine N of C₂H₈N₂"], "bonds_to_the_centre": [{"donor": "amine N of C₂H₈N₂", "B3LYP-D4_lengths_Å": [2.136, 2.14], "ωB97M-V_bond_orders": [0.21, 0.22]}, {"donor": "H₂O", "B3LYP-D4_lengths_Å": [2.146, 2.153, 2.155, 2.162], "ωB97M-V_bond_orders": [0.15, 0.15, 0.14, 0.14]}], "ωB97M-V_charges_e": {"Co": 1.39, "C₂H₈N₂": 0.26, "H₂O, on average": 0.09}, "ωB97M-V_spin_on_the_centre": 2.78, "most_positive_proton": {"on": "O", "ωB97M-V_charge_e": 0.433, "B3LYP-D4_bond_length_Å": 0.971}, "ωB97M-V_levels_eV": {"highest filled": -9.586, "lowest empty": 0.476}, "ωB97M-V_dipole_D": 5.99, "ωB97M-V_SMD_solvation_energy_kJ_per_mol": -849.4, "B3LYP-D4_zero_point_energy_kJ_per_mol": 557.2, "symmetry_number": 2, "searched": {"relaxations by the learned potential": 704, "constitutions ranked by DFT": 48, "forms that DFT began to relax": 20}, "B3LYP-D4_harmonic_wavenumbers_cm⁻¹": "41 64 76 86 112 117 124 127 133 139 146 153 180 225 247 255 290 294 326 328 363 376 382 404 426 485 527 546 552 560 565 635 874 886 966 1011 1027 1070 1092 1128 1270 1300 1333 1384 1419 1457 1464 1578 1580 1581 1585 1585 1587 3050 3053 3101 3112 3476 3477 3550 3550 3751 3752 3752 3753 3827 3828 3830 3830", "B3LYP-D4_atoms_Å": "Co 0.000 0.000 0.000; N 0.674 0.653 1.923; C 1.511 -0.419 2.504; C 0.877 -1.769 2.197; N 0.672 -1.889 0.738; H -0.140 0.824 2.519; H 1.191 1.535 1.892; H 1.642 -0.297 3.591; H 2.507 -0.360 2.036; H -0.109 -1.836 2.684; H 1.504 -2.583 2.595; H 1.554 -2.132 0.279; H 0.025 -2.653 0.529; O -1.987 -0.509 0.683; O -0.582 -0.723 -1.934; O 1.912 0.470 -0.871; O -0.690 1.929 -0.669; H -1.352 -1.315 -1.928; H -2.082 -0.653 1.638; H 1.926 1.240 -1.462; H -0.536 2.668 -0.059; H 2.660 0.594 -0.264; H -1.628 1.986 -0.911; H -0.789 -0.041 -2.594; H -2.692 0.112 0.441", "its_clusters_with_outer_waters": [{"hydrogen_bonds_given_to_the_outer_waters": 8, "hydrogen_bonds_taken_from_them": 3, "ωB97M-V_charge_on_them_e": 0.43, "B3LYP-D4_bonds_to_the_centre_Å": {"amine N of C₂H₈N₂": [2.149, 2.15], "H₂O": [2.138, 2.15, 2.171, 2.213]}, "ωB97M-V_chemical_potential_less_that_with_no_outer_waters_kJ_per_mol": -9.8}], "the_first_cluster's_B3LYP-D4_atoms_Å": "Co 0.000 0.000 0.000; N 1.089 0.580 1.761; C 1.862 -0.590 2.223; C 0.996 -1.839 2.108; N 0.491 -1.962 0.726; H 0.433 0.878 2.488; H 1.708 1.375 1.592; H 2.215 -0.471 3.260; H 2.747 -0.689 1.577; H 0.129 -1.747 2.779; H 1.569 -2.727 2.421; H 1.208 -2.371 0.122; H -0.308 -2.598 0.692; O -1.886 -0.129 1.067; O -0.831 -0.763 -1.817; O 1.917 0.145 -1.096; O -0.463 2.023 -0.560; H -1.663 -1.299 -1.787; H -1.913 0.553 1.791; H 1.856 0.885 -1.739; H -0.462 2.653 0.206; H 1.972 -0.668 -1.649; H -1.358 2.118 -0.986; H -0.951 -0.100 -2.547; H -2.687 0.024 0.508; O -2.504 -4.156 0.069; H -1.594 -4.464 -0.061; H -2.479 -3.618 0.903; O -2.830 2.209 -1.819; H -3.295 3.058 -1.651; H -3.381 1.495 -1.422; O -0.619 3.723 1.545; H 0.192 4.136 1.878; H -1.221 4.470 1.277; O 1.445 -2.198 -2.515; H 1.606 -2.201 -3.470; H 0.541 -1.822 -2.405; O -1.144 1.133 -3.741; H -0.303 1.612 -3.585; H -1.805 1.628 -3.208; O -3.111 -2.237 -1.712; H -3.428 -2.625 -2.541; H -2.915 -2.999 -1.099; O -3.994 4.674 -1.244; H -4.051 5.265 -2.012; H -4.908 4.592 -0.927; O 1.200 2.309 -2.674; H 1.667 3.143 -2.831; H 0.633 2.450 -1.876; O -1.736 1.711 3.017; H -1.376 2.512 2.563; H -2.555 2.000 3.446; O -4.031 0.056 -0.611; H -3.857 -0.815 -1.049; H -4.928 0.008 -0.250; O -2.288 5.676 0.724; H -2.921 5.344 0.046; H -2.842 6.043 1.430; O -2.583 -2.522 2.236; H -1.945 -2.727 2.936; H -2.288 -1.654 1.865"}], "notes_on_the_results": {"doubts": ["C₂H₈N₂: In a cluster with outer waters: It has an imaginary wavenumber of 102i cm⁻¹, which was counted as real, so it may not be a minimum."]}, "run_times": ["a search by a learned potential (OrbMol-v2, with a cheap continuum), with single points by B3LYP-D4 in C-PCM water in PySCF, 6 runs (3 to 31 atoms): 18 to 703 s each on 8 vCPUs (AMD EPYC).", "relaxation of the likeliest forms by B3LYP-D4 in C-PCM water, in PySCF, 2 runs (22 atoms): 819 to 1,046 s each on 8 vCPUs (AMD EPYC, Intel Xeon).", "a search by a learned potential (OrbMol-v2, with a cheap continuum), with single points and forces by B3LYP-D4 in C-PCM water in PySCF, 3 runs (22 to 31 atoms): 264 to 1,235 s each on 8 vCPUs (AMD EPYC).", "relaxation of the likeliest forms by B3LYP-D4 in C-PCM water, in PySCF, 2 runs (3 to 12 atoms): 17 to 76 s each on 4 vCPUs (AMD EPYC).", "vibrations by B3LYP-D4 in C-PCM water, in PySCF, 2 runs (3 to 12 atoms): 5 to 132 s each on 4 vCPUs (AMD EPYC).", "def2-TZVPD single points in PySCF, in four functionals in SMD water, and in ωB97M-V also in C-PCM and a vacuum, 15 runs (3 to 28 atoms): 11 to 1,492 s each on 4 vCPUs (AMD EPYC, Intel Xeon).", "vibrations by B3LYP-D4 in C-PCM water, in PySCF, 3 runs (16 to 25 atoms): 251 to 781 s each on 16 vCPUs (AMD EPYC, Intel Xeon).", "a search of outer waters by a learned potential (OrbMol-v2, with a cheap continuum), 7 runs (48 to 61 atoms): 456 to 990 s each on 32 vCPUs (AMD EPYC, Intel Xeon).", "relaxation with outer waters by B3LYP-D4 in C-PCM water, in PySCF, 6 runs (48 to 55 atoms): 734 to 1,806 s each on 16 vCPUs (AMD EPYC, Intel Xeon).", "vibrations with outer waters by B3LYP-D4 in C-PCM water, in PySCF, 16 runs (48 to 61 atoms): 1,394 to 2,295 s each on 32 vCPUs (AMD EPYC, Intel Xeon).", "def2-TZVPD single points in PySCF, in three functionals in SMD water, 6 runs (48 to 55 atoms): 549 to 1,709 s each on 16 vCPUs (AMD EPYC).", "relaxation of the likeliest forms by B3LYP-D4 in C-PCM water, in PySCF, 3 runs (28 atoms): 635 to 1,759 s each on 16 vCPUs (AMD EPYC).", "relaxation with outer waters by B3LYP-D4 in C-PCM water, in PySCF (61 atoms): 2,946 s on 32 vCPUs (AMD EPYC).", "def2-TZVPD single points in PySCF, in three functionals in SMD water (61 atoms): 1,175 s on 32 vCPUs (AMD EPYC)."]}